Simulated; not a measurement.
{"formula": "Sc2Ti4Ge3N3", "space_group": "C2/c", "property": "electric field gradients and quadrupole couplings", "method": {"name": "r²SCAN", "program": "dft", "known_error": "In our tests on 74 crystals, 83 quadrupole couplings of various elements lay typically 10% from the measured ones, and within 25% four times in five, though small ones can be far off."}, "notes": ["The gradients are for atoms at rest. Vzz is the tensor's principal value of largest size. A coupling is the size of eQVzz/h, for the isotope's tabulated quadrupole moment Q (Stone, IAEA, INDC(NDS)-0833, 2021). A site's number counts its element's sites in the structure's order."], "caution": "Some of these results are doubtful; see the notes after them.", "values": {"sites": {"Sc": {"Vzz_1e21_V_per_m2": 0.28, "asymmetry": 0.91, "Vzz_axis": "at 38° to its shortest bond (to N)", "isotope": "45Sc", "quadrupole_coupling_size_MHz": 1.48, "highest_NQR_line_MHz": 0.288}, "Ti1": {"Vzz_1e21_V_per_m2": 1.02, "asymmetry": 0.99, "isotope": "49Ti", "quadrupole_coupling_size_MHz": 6.08, "highest_NQR_line_MHz": 1.17}, "Ti2": {"Vzz_1e21_V_per_m2": 1.07, "asymmetry": 0.85, "isotope": "49Ti", "quadrupole_coupling_size_MHz": 6.41, "highest_NQR_line_MHz": 1.27}, "Ge1": {"Vzz_1e21_V_per_m2": -19.5, "asymmetry": 0.05, "isotope": "73Ge", "quadrupole_coupling_size_MHz": 92.5, "highest_NQR_line_MHz": 15.4}, "Ge2": {"Vzz_1e21_V_per_m2": -19.3, "asymmetry": 0.07, "isotope": "73Ge", "quadrupole_coupling_size_MHz": 91.4, "highest_NQR_line_MHz": 15.2}, "N1": {"Vzz_1e21_V_per_m2": 0.22, "asymmetry": 0.32, "isotope": "14N", "quadrupole_coupling_size_MHz": 0.107, "highest_NQR_line_MHz": 0.089}, "N2": {"Vzz_1e21_V_per_m2": 0.12, "asymmetry": 0.24, "isotope": "14N", "quadrupole_coupling_size_MHz": 0.058, "highest_NQR_line_MHz": 0.047}}}, "structure": {"cell": {"a": 9.32, "b": 5.384, "c": 13.328, "beta": 103.67}, "sites": [["Sc", "8f", 0.0474, 0.0808, 0.9006], ["Ti", "8f", 0.1119, 0.4135, 0.084], ["Ti", "8f", 0.2232, 0.4186, 0.416], ["Ge", "4e", 0, 0.5325, 0.25], ["Ge", "8f", 0.1917, 0.107, 0.2508], ["N", "4c", 0.25, 0.25, 0], ["N", "8f", 0.0845, 0.2531, 0.5]], "relaxed_in": "r²SCAN", "starting_structure": "a calculated one from the Open Quantum Materials Database"}, "ground_state": {"method": "r²SCAN", "program": "dft", "energy_above_hull_meV_per_atom": 54, "magnetic_order": "none"}, "notes_on_the_results": {"notes": ["At Ti1, Ti2, Ge1, Ge2, N1 and N2, a coarser mesh of k-points may change the gradient by up to a quarter, or by 0.04 × 10²¹ V/m² where it is small.", "Where the asymmetry is near 1, Vzz's sign and axis say little."]}, "run_times": {"this_property": ["r²SCAN single point with electric field gradients, 2 runs (24 atoms): 22 s (300 k-points) and 48 s (576 k-points) on 16 vCPUs (AMD EPYC)."]}}